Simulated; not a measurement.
{"title": "H* + H* → H₂(g), at the two atoms of one dimer (Si–H and Si–H) on H-covered Si(001)-2×1, with one Sn atom just under the site", "sort": "recombinative desorption", "process": "epitaxy on Si from the vapour, or its doping, pretreatment or contamination", "equation": "H* + H* → H₂(g)", "surface": "H-covered Si(001)-2×1, with one Sn atom just under the site: rows of dimers, eight to a cell. Each dangling bond bears H. The site is the two atoms of one dimer (Si and Si), which each bear H. In the equation, * marks a group on the surface.", "series": [{"series": "recombinative desorption, as a guest atom changes (reaction: H* + H* → H₂(g); crystal: Si; face: (001)-2×1; cover of the other sites: H; at the two atoms of one dimer (Si–H and Si–H))", "what_changes": "a guest atom", "here": "with one Sn atom just under the site"}, {"series": "recombinative desorption, as the cover of the other sites changes (reaction: H* + H* → H₂(g); crystal: Si; face: (001)-2×1; a guest atom: with one Sn atom just under the site; at the two atoms of one dimer (Si–H and Si–H))", "what_changes": "the cover of the other sites", "here": "H"}, {"series": "recombinative desorption, as the reaction changes (crystal: Si; face: (001)-2×1; cover of the other sites: H; site: the two atoms of one dimer; a guest atom: with one Sn atom just under the site)", "what_changes": "the reaction", "here": "H* + H* → H₂(g), at the two atoms of one dimer (Si–H and Si–H)"}, {"series": "recombinative desorption, as the site changes (reaction: H* + H* → H₂(g); crystal: Si; face: (001)-2×1; cover of the other sites: H; a guest atom: with one Sn atom just under the site)", "what_changes": "the site", "here": "at the two atoms of one dimer (Si–H and Si–H)"}], "method": {"slab": "The slab has 7 atomic layers, and was built at the bulk's r²SCAN+rVV10 lattice constants. Its lowest two layers are held, as is the underside's ending of H. The top's reconstruction and cover were chosen, and weren't tested against others. For this record DFT relaxed all but the 64 held atoms of the slab's 160 (SnSi₁₁₁H₄₈), in a periodic cell of 15.37 by 15.37 Å at 90° (2.36 nm²) that is 25 Å high.", "dft": "Plane-wave PAW DFT in our DFT code, with a cutoff of 510 eV (around which the plane waves fade out), the single k-point (0.25, 0.25), Gaussian smearing of 0.02 eV and a dipole correction. Each gas is one molecule in a box, at the same cutoff. Structures were converged on r²SCAN+rVV10's own forces, to 0.03 eV/Å unless a doubt says otherwise, by our optimiser, in which a learned potential only chooses the next point. Each energy is then a single point with a search for lower electronic states, magnetic ones included. The values in HSE06-D3(BJ), rev-vdW-DF2 and RPBE are such single points on r²SCAN+rVV10's structures, and not those methods' own minima or saddles. RPBE has no dispersion term, so can put a state that dispersion binds, as it does a large adsorbed molecule, far too high.", "search": "Paths were searched with the potential PET-MAD (PET-MAD-S 1.6, learned from r²SCAN without spin), with D3(BJ) added. From 3 choices of reacting atoms it relaxed 96 poses with the bonds half made, tried to climb from 3 of them to saddles, and drove the bonds from 10 other starts, and found 13 paths, repeats included. 2 of the lowest paths were then tried in DFT. The record gives one that runs downhill from the gas if there is one, and otherwise the lowest, preferring those without side reactions. Each saddle has a negative curvature in DFT, and was followed down on both sides. A lower path, or another reaction altogether, may exist.", "zero_point_terms": "They are harmonic, from the vibrations of 8 atoms at and around the reacting bonds, with all the others held. Each is for r²SCAN+rVV10's own states, and needn't suit a method whose value is between others."}, "known_errors": ["This sort of step missed our check against measurements. Against 6 measured barriers to the desorption of H₂ from Si, Ge and diamond, and of HCl and HBr from Ge, with zero-point terms added and the lowest of our mechanisms for each, r²SCAN+rVV10 was off by 0.33 eV on average (15% of their mean size), and too high in 4. On the same structures the error was 0.34 eV (15%) in HSE06-D3(BJ), 0.43 eV (19%) in rev-vdW-DF2, 0.49 eV (21%) in RPBE. Of 8 differences over 0.3 eV between those cases, r²SCAN+rVV10 had the right sign in 8, and was off by 0.63 eV (39%) on average. Most of the references rest on desorption peaks with an assumed prefactor, and are uncertain by about 15%. The largest misses, on diamond, are each for one mechanism. ", "In 94 random steps of this kind, a second search with two to four times the tries found a path more than 0.1 eV lower, or one with no barrier, in 6, where barriers averaged 1.0 eV. Six slower ones hadn't ended, and neither search can find a mechanism that wasn't among its routes.", "On our structures, mostly of non-metals, VASP's single points repeated 133 of r²SCAN+rVV10's barriers to 0.008 eV on average (1% of their mean size), and 159 reaction energies to 0.012 eV (1%). A finer k-mesh moved such values by under 0.01 eV on average (under 1%), and by 0.17 eV at most.", "Energies are electronic ones, extrapolated to no smearing, with no zero-point, thermal or entropy terms and no spin–orbit coupling. They hold for this slab and coverage, and the slab's size wasn't varied for this case."], "reacting_bonds": {"site_and_mechanism": "the two groups join and leave", "bonds_to_form": ["H159–H160"], "bonds_to_break": ["Si11–H159", "Si12–H160"], "pairs_that_the_search_drew_together": ["Si12–H159"]}, "outcome": "One saddle was found on the path.", "values": [{"quantity": "barrier", "definition": "The energy of the saddle less that of the surface before the step.", "eV": {"r²SCAN+rVV10": 2.61, "HSE06-D3(BJ)": 2.57, "rev-vdW-DF2": 2.44, "RPBE": 2.44}, "agreement": "The slab's 3 methods with dispersion span 0.17 eV, or 7% of r²SCAN+rVV10's value.", "zero_point_term_to_add_eV": {"r²SCAN+rVV10": -0.1}}, {"quantity": "reverse barrier", "definition": "The energy of the saddle less that of the path's end.", "eV": {"r²SCAN+rVV10": 0.51, "HSE06-D3(BJ)": 0.53, "rev-vdW-DF2": 0.62, "RPBE": 0.69}, "agreement": "The slab's 3 methods with dispersion span 0.11 eV, or 22% of r²SCAN+rVV10's value.", "zero_point_term_to_add_eV": {"r²SCAN+rVV10": 0.01}}, {"quantity": "reaction energy", "definition": "The energy of the products apart less that of the surface before the step. It's negative where the step releases energy. The surface after is the lowest of 3 relaxed forms.", "eV": {"r²SCAN+rVV10": 2.15, "HSE06-D3(BJ)": 2.13, "rev-vdW-DF2": 1.88, "RPBE": 1.74}, "agreement": "The slab's 3 methods with dispersion agree on the sign, and span 0.27 eV, or 13% of r²SCAN+rVV10's value. RPBE, without dispersion, has the same sign as r²SCAN+rVV10.", "zero_point_term_to_add_eV": {"r²SCAN+rVV10": -0.16}}, {"quantity": "reaction energy before anything leaves", "definition": "The energy of the path's end less that of the surface before the step.", "eV": {"r²SCAN+rVV10": 2.1, "HSE06-D3(BJ)": 2.05, "rev-vdW-DF2": 1.82, "RPBE": 1.76}, "agreement": "The slab's 3 methods with dispersion agree on the sign, and span 0.28 eV, or 13% of r²SCAN+rVV10's value. RPBE, without dispersion, has the same sign as r²SCAN+rVV10.", "zero_point_term_to_add_eV": {"r²SCAN+rVV10": -0.11}}, {"quantity": "desorption energy of what leaves", "definition": "The energy of the products apart less that of the path's end. It includes the surface's relaxation afterwards, and no barrier to it was searched for.", "eV": {"r²SCAN+rVV10": 0.05, "HSE06-D3(BJ)": 0.08, "rev-vdW-DF2": 0.07, "RPBE": -0.01}, "agreement": "The slab's 3 methods with dispersion agree on the sign, and span 0.03 eV.", "zero_point_term_to_add_eV": {"r²SCAN+rVV10": -0.05}}], "rate_constants": {"about": "log₁₀ of rates in s⁻¹ over one saddle at one site, by harmonic transition-state theory. Each takes its method's energies, and r²SCAN+rVV10's quantum vibrations of the atoms that the zero-point terms cover, with those under 50 cm⁻¹ raised to that. The spread is that of the methods with dispersion. It isn't the whole error, since tunnelling, other paths, anharmonic motion and the other atoms' entropy are left out. None is given where a barrier is too low for the theory, or from a molecule that the method binds by under 3kT. They haven't been checked against measurements, and aren't rates of growth or etching.", "tables": [{"of": "From the surface before the step over the saddle.", "rates": [{"celsius": 400, "log10_per_second": {"r²SCAN+rVV10": -5.6, "HSE06-D3(BJ)": -5.4, "rev-vdW-DF2": -4.3, "RPBE": -4.4}, "spread_in_decades": 1.3}, {"celsius": 600, "log10_per_second": {"r²SCAN+rVV10": -1.2, "HSE06-D3(BJ)": -1.0, "rev-vdW-DF2": -0.3, "RPBE": -0.3}, "spread_in_decades": 0.9}, {"celsius": 800, "log10_per_second": {"r²SCAN+rVV10": 1.5, "HSE06-D3(BJ)": 1.7, "rev-vdW-DF2": 2.3, "RPBE": 2.3}, "spread_in_decades": 0.8}, {"celsius": 1000, "log10_per_second": {"r²SCAN+rVV10": 3.4, "HSE06-D3(BJ)": 3.5, "rev-vdW-DF2": 4.1, "RPBE": 4.1}, "spread_in_decades": 0.7}]}]}, "notes": ["HSE06-D3(BJ)'s values are less sure, since the program warned of the path's end and the surface after the step (dispersion reference change)."], "states": {"about": "All of these are r²SCAN+rVV10's, unless a key names another method. An atom's number is its place in the cell, and a bonded neighbour is any atom within about 1.3 times the sum of the covalent radii, which at a saddle can be a mere contact. Energies count from the surface before the step, with any arriving gas far away. An imaginary wavenumber is from DFT's curvature along a direction that the optimiser's model gave, so its size is a lower limit. Stiff vibrations are the harmonic ones above 1300 cm⁻¹, of the atoms around the reacting bonds alone. Bader's charges are left out where their basins were doubtful, and on a slab with covalent bonds between like atoms, where their signs can mislead. Löwdin's are on another scale, and are too positive by the electrons that their orbitals miss, as their mean shows. A slab's gap and edges are those of the whole thin slab at its k-points, surface states and underside included, so they aren't the material's own. Those points omit Γ, so they can overstate even the slab's gap, and serve only to compare states. Where a molecule has no bound empty level, its LUMO is a state of its box. The dipole is the whole cell's, and is positive where its positive end is on top.", "in_order": [{"state": "the surface before the step", "is": "a minimum", "energy_eV": 0.0, "lengths_Å": {"H159–H160": 3.48, "Si11–H159": 1.49, "Si12–H160": 1.49, "Si12–H159": 3.27}, "stiff_vibrations_per_cm": [2155, 2166], "bonded_neighbours_Å": {"Si11": "H159 1.49, Si27 2.34, Si12 2.40, Sn23 2.55", "Si12": "H160 1.49, Si28 2.35, Si24 2.37, Si11 2.40", "H159": "Si11 1.49", "H160": "Si12 1.49"}, "loewdin_charges_e": {"Si11": 0.11, "Si12": 0.15, "H159": -0.04, "H160": -0.04, "mean of all atoms": 0.04}, "gap_eV": {"r²SCAN+rVV10": 1.98, "HSE06-D3(BJ)": 2.43}, "band_edges_from_the_vacuum_eV": {"r²SCAN+rVV10": {"highest_filled": -5.35, "lowest_empty": -3.37}, "HSE06-D3(BJ)": {"highest_filled": -5.6, "lowest_empty": -3.16}}, "dipole_e_Å": 0.22}, {"state": "the path's start", "is": "a minimum", "energy_eV": 0.0, "lengths_Å": {"H159–H160": 3.5, "Si11–H159": 1.49, "Si12–H160": 1.49, "Si12–H159": 3.27}}, {"state": "the saddle", "is": "a saddle", "energy_eV": 2.61, "lengths_Å": {"H159–H160": 0.97, "Si11–H159": 2.08, "Si12–H160": 1.68, "Si12–H159": 1.72}, "angles_deg": {"Si11–H159–H160": 150, "Si12–H160–H159": 76}, "imaginary_wavenumber_per_cm": 867, "stiff_vibrations_per_cm": [1458, 1834], "bonded_neighbours_Å": {"Si11": "Si27 2.38, Si12 2.43, Sn23 2.59", "Si12": "H160 1.68, H159 1.72, Si28 2.33, Si24 2.36, Si11 2.43", "H159": "H160 0.97, Si12 1.72", "H160": "H159 0.97, Si12 1.68"}, "loewdin_charges_e": {"Si11": -0.24, "Si12": 0.26, "H159": 0.15, "H160": 0.05, "mean of all atoms": 0.04}, "gap_eV": {"r²SCAN+rVV10": 1.73, "HSE06-D3(BJ)": 2.14}, "dipole_e_Å": 0.23}, {"state": "the path's end", "is": "a minimum", "energy_eV": 2.1, "lengths_Å": {"H159–H160": 0.74, "Si11–H159": 4.1, "Si12–H160": 3.28, "Si12–H159": 3.16}, "stiff_vibrations_per_cm": [4380], "bonded_neighbours_Å": {"Si11": "Si12 2.31, Si27 2.39, Sn23 2.60", "Si12": "Si11 2.31, Si28 2.32, Si24 2.35", "H159": "H160 0.74", "H160": "H159 0.74"}, "loewdin_charges_e": {"Si11": -0.17, "Si12": 0.24, "H159": 0.04, "H160": 0.04, "mean of all atoms": 0.04}, "gap_eV": {"r²SCAN+rVV10": 1.25, "HSE06-D3(BJ)": 1.64}, "dipole_e_Å": 0.15}, {"state": "the surface after the step", "is": "a minimum", "bonded_neighbours_Å": {"Si11": "Si12 2.31, Si27 2.38, Sn23 2.59", "Si12": "Si11 2.31, Si28 2.32, Si24 2.35"}, "loewdin_charges_e": {"Si11": -0.17, "Si12": 0.23, "mean of all atoms": 0.04}, "gap_eV": {"r²SCAN+rVV10": 1.2, "HSE06-D3(BJ)": 1.59}, "band_edges_from_the_vacuum_eV": {"r²SCAN+rVV10": {"highest_filled": -5.19, "lowest_empty": -3.99}, "HSE06-D3(BJ)": {"highest_filled": -5.38, "lowest_empty": -3.79}}, "dipole_e_Å": 0.14}, {"state": "the leaving gas", "is": "a molecule of H₂", "lengths_Å": {"H159–H160": 0.74}, "stiff_vibrations_per_cm": [4431], "bonded_neighbours_Å": {"H159": "H160 0.74", "H160": "H159 0.74"}, "loewdin_charges_e": {"H159": 0.04, "H160": 0.04, "mean of all atoms": 0.04}, "homo_lumo_gap_eV": {"r²SCAN+rVV10": 10.91, "HSE06-D3(BJ)": 11.49}}]}, "structures": {"about": "Positions in Å of the reacting groups and the atoms that hold them, with the vacuum along +z. The slab is periodic in its plane, so two bonded atoms may be printed a cell apart. The minima and saddles are r²SCAN+rVV10's.", "the path's start": "Si11 8.50 7.88 15.17; Si12 10.89 7.72 15.02; Sn23 7.70 5.77 13.98; Si24 11.42 5.76 13.80; Si27 7.82 9.65 13.78; Si28 11.45 9.62 13.76; H159 8.03 8.02 16.58; H160 11.51 7.73 16.38", "the saddle": "Si11 8.35 7.91 15.43; Si12 10.66 7.71 14.70; Sn23 7.72 5.84 14.01; Si24 11.43 5.69 13.76; Si27 7.83 9.59 13.82; Si28 11.44 9.69 13.73; H159 10.21 7.85 16.35; H160 11.18 7.77 16.29", "the path's end": "Si11 8.35 7.90 15.45; Si12 10.48 7.72 14.58; Sn23 7.72 5.83 14.01; Si24 11.43 5.72 13.80; Si27 7.83 9.59 13.84; Si28 11.45 9.66 13.75; H159 11.98 7.98 17.35; H160 12.65 7.95 17.03"}, "run_times": ["relaxations with the learned potential PET-MAD and D3(BJ) (160 atoms): 37 s on 8 vCPUs (AMD EPYC).", "search for the step's paths with the learned potential PET-MAD and D3(BJ) (160 atoms): 527 s on 16 vCPUs (Intel Xeon).", "r²SCAN+rVV10 relaxation in our DFT code, with the learned potential PET-MAD choosing the steps, 4 runs (158 to 160 atoms): 74 to 138 s each on 16 vCPUs (AMD EPYC, Intel Xeon).", "r²SCAN+rVV10 single point in our DFT code, with a search for lower electronic states, 8 runs (158 to 160 atoms): 137 to 367 s each on 16 vCPUs (AMD EPYC, Intel Xeon).", "r²SCAN+rVV10 search for saddles and their ends in our DFT code, with the learned potential PET-MAD choosing the steps (160 atoms): 1,682 s on 16 vCPUs (AMD EPYC).", "r²SCAN+rVV10 relaxation of a molecule in our DFT code, with the learned potential PET-MAD choosing the steps (2 atoms): 23 s on 8 vCPUs (AMD EPYC).", "r²SCAN+rVV10 single point of a molecule in our DFT code, with a search for lower electronic states (2 atoms): 27 s on 8 vCPUs (AMD EPYC).", "rev-vdW-DF2 single point of a molecule in our DFT code, with a search for lower electronic states (2 atoms): 18 s on 8 vCPUs (AMD EPYC).", "RPBE single point of a molecule in our DFT code, with a search for lower electronic states (2 atoms): 9 s on 8 vCPUs (AMD EPYC).", "HSE06-D3(BJ) single point of a molecule in our DFT code, with a search for lower electronic states (2 atoms): 20 s on 8 vCPUs (Intel Xeon).", "rev-vdW-DF2 single point in our DFT code, with a search for lower electronic states (160 atoms): 172 s on 16 vCPUs (Intel Xeon).", "RPBE single point in our DFT code, with a search for lower electronic states (160 atoms): 79 s on 16 vCPUs (AMD EPYC).", "HSE06-D3(BJ) single point in our DFT code, with a search for lower electronic states (160 atoms): 21 s on one H200.", "rev-vdW-DF2 single points on 3 structures in our DFT code, with a search for lower electronic states (160 atoms): 315 s on 16 vCPUs (AMD EPYC).", "RPBE single points on 3 structures in our DFT code, with a search for lower electronic states (160 atoms): 228 s on 16 vCPUs (AMD EPYC).", "HSE06-D3(BJ) single points on 3 structures in our DFT code, with a search for lower electronic states (160 atoms): 65 s on one H200.", "r²SCAN+rVV10 force constants by finite differences in our DFT code, 4 runs (158 to 160 atoms): 340 to 812 s each on 16 vCPUs (AMD EPYC).", "r²SCAN+rVV10 force constants by finite differences in our DFT code (2 atoms): 45 s on 8 vCPUs (Intel Xeon)."]}